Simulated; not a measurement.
{"formula": "Cs4K2CuSi2O8", "space_group": "P4_2/mnm", "property": "lattice thermal conductivity", "of": {"temperature_K": 600}, "method": {"name": "the phonons' Boltzmann equation with three-phonon, four-phonon and isotope scattering but none by spins, and wave-like tunnelling between branches, on forces from r²SCAN", "program": "The DFT code, phono3py 4.13 and FourPhonon 1.3, with our own scripts for the force constants", "known_error": "In our tests near 300 K, some in PBEsol, crystals that were too anharmonic for this method or had imaginary modes came out at 0.3 to 4 times the measured value."}, "notes": ["The forces are those of the ferromagnetic state that was calculated, at 0 K. Heat that the spins carry is left out, and so is their scattering of phonons. That scattering would lower the lattice's part, above all where the spins are disordered. In our test at 300 K, MnF₂, MnO and MnTe, and NiO and Fe₂O₃ with a U, came out at 0.7 to 1.4 times their measured conductivities, but Cr₂O₃ at 3.4 times.", "Wavevectors q are in the reciprocal axes of the conventional cell.", "The remaining notes are on the crystal's structure and ground state.", "r²SCAN can choose the wrong magnetic order, or give one to a crystal that really has none."], "caution": "Some of these results are doubtful; see the notes after them.", "values": {"conductivity_W_per_m_K": null}, "structure": {"cell": {"a": 10.468, "c": 6.105}, "sites": [["Cs", "8i", 0.1382, 0.6143, 0], ["K", "4f", 0.3973, 0.3973, 0], ["Cu", "2a", 0, 0, 0], ["Si", "4f", 0.1756, 0.1756, 0], ["O", "8i", 0.1477, 0.3285, 0], ["O", "8j", 0.1015, 0.1015, 0.207]], "relaxed_in": "r²SCAN", "starting_structure": "a measured one from the Crystallography Open Database"}, "ground_state": {"method": "r²SCAN", "program": "dft", "energy_above_hull_meV_per_atom": 0, "magnetic_order": "ferromagnetic", "kind_of_order_is_decided_in_this_method": false}, "notes_on_the_results": {"notes": ["The conductivity isn't settled, since at 600 K the calculated widths of its phonons are on average 11.2% of their frequencies, and we trust this perturbation theory only up to 8%. Without four-phonon scattering, whose calculated rates are unsure once they are so high, the mean width would be 6.5%. The fitted force constants give no imaginary phonon.", "The solution itself came to 0.65 W/(m K), as a mean over directions. That and the figures below may be far off, and count as no values. In our tests, crystals that were too anharmonic mostly came out at 0.4 to 0.9 times their measured conductivities, but CuI at 4 times. The force constants were fitted to the forces in 44 randomly displaced supercells, with Born charges found by perturbation theory with PBEsol+U, on the crystal as relaxed in that, with a U of 7 eV on Cu.", "By direction, the solution came to 0.66 W/(m K) in the plane of a and b, and 0.62 along c.", "The heat capacity is 1.96 MJ/(m³ K). In displacements as large as classical thermal motion's, the cubic forces are 26% of the harmonic ones. The strongest bonds set that figure, which says little of a loosely held atom. Over all the modes, most of which carry little heat, the phonons' widths are on average 11.2% of their frequencies, and would be 6.5% without four-phonon scattering. Four-phonon collisions make 23% of the scattering of those that carry the heat.", "Half of the heat is carried by phonons below 37 cm⁻¹, and nine tenths below 442, in a spectrum that reaches 951 and whose widest gap runs from 566 to 777. Half is carried by free paths of over 4.3 nm, in modes that hold 0.84% of the heat capacity. Half is carried by phonons that are faster than 1.7 km/s, and half by those that live longer than 2.4 ps. These medians follow whichever modes still carry the heat, so more scattering can raise them.", "By frequency, in steps of 100 cm⁻¹ from zero, the shares of the heat are 74, 11, 3, 2, 3 and 3%, with 4% above 600. By branch, counted from the lowest at each wavevector, the first 6 carry 16, 22, 12, 6, 3 and 1%, and the other 96 together 41%.", "These are the 8 modes with the largest shares of the heat on this mesh of 175 wavevectors, each with its number of equivalent wavevectors, its frequency, speed and lifetime, and their joint share: branch 2 at q = (1/5, 0, 0), ×4, 17 cm⁻¹, 2.6 km/s, 13 ps, 6.5%; branch 4 at q = (1/5, 0, 1/7), ×8, 37 cm⁻¹, 3.3 km/s, 3.3 ps, 5.1%; branch 2 at q = (1/5, 0, 1/7), ×8, 22 cm⁻¹, 2.2 km/s, 6.2 ps, 4.3%; branch 3 at q = (1/5, 0, 0), ×4, 22 cm⁻¹, 3.3 km/s, 5.4 ps, 4.2%; branch 3 at q = (0, 0, 1/7), ×2, 32 cm⁻¹, 3.9 km/s, 5.7 ps, 4.1%; branch 1 at q = (1/5, 0, 0), ×4, 11 cm⁻¹, 1.8 km/s, 13 ps, 3.0%; branch 1 at q = (1/5, 0, 1/7), ×8, 21 cm⁻¹, 1.9 km/s, 4.2 ps, 2.3%; branch 2 at q = (1/5, 1/5, 0), ×4, 16 cm⁻¹, 1.8 km/s, 9.7 ps, 2.0%. The modes nearest Γ also stand for the longer waves that the mesh misses, so their shares, and those of the lowest frequencies, depend on the mesh. The four-phonon rates are sampled at random, so the lifetime and share of a mode that is scattered mostly that way can be far off.", "It would be 22% higher without four-phonon scattering, the same with one isotope of each element, and the same by relaxation times, which treat every collision as resisting the flow. Tunnelling between modes gives 50% of it, or 0.32 W/(m K), which is left out of the shares of the heat above. Our own correction for the longest sound waves, which phono3py's mesh samples poorly, gives 8% of the conductivity. In grains of 100 nm, whose walls scatter every phonon, it is 0.62 W/(m K), or 95% as much. That includes 0.32 W/(m K) of tunnelling, which was calculated again with the walls' scattering added to the modes' widths. Of the heat in those grains, tunnelling aside, half is carried below 37 cm⁻¹ and nine tenths below 475, and the lowest three branches carry 46%. With tunnelling, the conductivity within such a grain is 0.63 W/(m K) along a, 0.63 along b and 0.59 along c. Tunnelling isn't calculated again for the mean values without four-phonon scattering and with one isotope of each element, but is held at 0.32 W/(m K).", "By the fitted force constants, the lowest optical mode at Γ is 35 cm⁻¹, moving the atoms mostly perpendicular to c, with 96% of its kinetic energy on Cs; and the lowest mode of the waves that double the cell, at X, is 27 cm⁻¹, moving the atoms mostly along c, with 68% of its kinetic energy on Cs and 14% on O. Under 40 cm⁻¹ the fit can be off by tens of cm⁻¹, and can hide a weak instability. A mode can be low because its atoms are heavy, so these shares needn't show which atom is held most loosely.", "At 600 K its phonons are strongly damped. Heat then also shifts their frequencies, which is left out, and can change the value by a third or more.", "A separate calculation of its harmonic spectrum, by frozen waves, found no imaginary mode at its own wavevectors.", "The remaining notes are on the crystal's structure and ground state.", "The magnetic order is undecided, since the lowest states are too close to rank with confidence.", "The gap depends on the order: in r²SCAN and on the same k-points, another state, with opposed spins and no net moment, has a gap that is 0.07 eV wider.", "Without a U, the gap in r²SCAN of a compound with moments on an open d shell can be several times too narrow."]}, "run_times": {"this_property": ["Drawing of randomly displaced supercells: 3 s on 4 vCPUs (AMD EPYC).", "r²SCAN single point, 48 runs (spin-polarised): from 28 s (102 atoms, 4 k-points) to 3.8 min (170 atoms, 9 k-points) on 16 vCPUs (AMD EPYC), summing to 62 min.", "PBEsol+U single point, 2 runs (34 atoms, 16 k-points, spin-polarised): 31 to 33 s each on 4 vCPUs (AMD EPYC).", "PBEsol+U single point (34 atoms, 54 k-points, spin-polarised): 20 s on 16 vCPUs (AMD EPYC).", "PBEsol+U search for the lowest filling of the orbitals (34 atoms, 4 k-points, spin-polarised, light settings): 23 s on 4 vCPUs (Intel Xeon).", "PBEsol+U relaxation (34 atoms, 16 k-points, spin-polarised, 6 steps): 27 s on 16 vCPUs (AMD EPYC).", "PBEsol+U single point with band energies, 2 runs (34 atoms, 54 k-points, spin-polarised): 25 s (bands at 19 k-points) and 31 s (bands at 28 k-points) on 16 vCPUs (AMD EPYC).", "PBEsol+U DFPT permittivity and Born charges with their ground state (34 atoms, 24 k-points, further k-points of its own for the field's response, spin-polarised): 91 s on 16 vCPUs (AMD EPYC).", "phono3py and FourPhonon, phonon Boltzmann transport with three-phonon scattering and randomly sampled four-phonon processes, after a fit of force constants to given forces (34 atoms, 175 three-phonon q-points): 3.5 min on 16 vCPUs (AMD EPYC).", "Together these used 18 vCPU-hours."]}}